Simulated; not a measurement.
{"formula": "TaFeIrAl", "space_group": "F-43m", "property": "magnetic moments under pressure", "method": {"name": "r²SCAN, from cells of slightly less and more volume with the shape and atoms relaxed, at 0 K", "program": "dft", "known_error": "In our tests of r²SCAN on three strongly magnetic metals, the net moment's fall with pressure was within 12% of the measured one in two of them, but three times too small in YFe₂, and in 29 crystals whose d ln m/d ln V was 1 or more, another meta-GGA found no magnetic order in half, and typically differed by a factor of two in the rest."}, "notes": ["The values leave out spin–orbit coupling.", "The remaining notes are on the crystal's structure and ground state.", "r²SCAN can give a metal moments that are too large, or that the real one lacks, and can choose the wrong order."], "caution": "The crystal's structure or ground state is in some doubt; see the notes after the results.", "structure": {"cell": {"a": 6.111}, "sites": [["Ta", "4a", 0, 0, 0], ["Fe", "4c", 0.25, 0.25, 0.25], ["Ir", "4d", 0.75, 0.75, 0.75], ["Al", "4b", 0.5, 0.5, 0.5]], "relaxed_in": "r²SCAN", "starting_structure": "a calculated one from the Open Quantum Materials Database"}, "values": {"log_moment_slope_with_log_volume": 2.09, "hydrostatic_bulk_modulus_GPa": 224}, "ground_state": {"method": "r²SCAN", "program": "dft", "energy_above_hull_meV_per_atom": 0, "magnetic_order": "antiferromagnetic"}, "notes_on_the_results": {"notes": ["With 2% less and more volume (steps of 0.02 in ln V), and the shape and atoms relaxed, in the same magnetic order, the pressure changes by +4.70 and −4.28 GPa, which is a bulk modulus of 224 GPa.", "The integral of the spin density's size, which is 0.60 μB per atom, changes by −4.12% when squeezed and by +4.22% when stretched, so d ln m/d ln V is 2.09.", "The remaining notes are on the crystal's structure and ground state.", "In its magnetic order, a distortion strains the crystal by up to 0.4%, which is averaged out in the structure that is given."]}, "run_times": {"this_property": ["r²SCAN relaxation in a fixed cell, 5 runs (8 atoms, 768 k-points, spin-polarised, 1 step): 14 to 54 s each on 16 vCPUs, summing to 2.1 min."]}}